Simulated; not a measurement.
{"formula": "K2SrNpF8", "space_group": "Pmmm", "property": "refractive index and optical absorption", "method": {"name": "r²SCAN by independent particles, moved to HSE06's gap, without excitons, local fields, phonons or spin–orbit coupling", "program": "dft", "known_error": "We have no test on magnets, and in our tests on 54 other crystals with direct gaps over 1.2 eV, it missed the refractive index measured below the gap by 3% on average."}, "notes": ["Spin–orbit coupling, which is left out, splits a partly filled f shell, and may change the gap and this spectrum markedly.", "The onsets share the error of HSE06's gap. We have no test on such magnets, and in our tests on four magnetic dioxides of actinides HSE06 missed the measured gap by 0.3 eV on average.", "Coordinates of k are in the reciprocal axes of the conventional cell.", "The remaining notes are on the crystal's structure and ground state.", "A partly filled 5f shell has several states in r²SCAN, and a calculation can end in one that is up to 0.1 eV per atom above the lowest, with another gap and another ranking of the magnetic orders.", "The ground state's moments on neptunium are the spins alone, without the orbital moments that spin–orbit coupling brings. The real moments on neptunium, and their order, may be quite different, or they may vanish.", "r²SCAN puts the filled 5f levels of neptunium too high and the empty ones too low, so the real gap may be much wider than r²SCAN's, as it was by 1.5 to 2 eV in our tests of three dioxides.", "r²SCAN can choose the wrong magnetic order, or give one to a crystal that really has none."], "caution": "Some of these results are doubtful; see the notes after them.", "values": {"refractive_index_at_long_wavelengths": 1.47, "electronic_permittivity": 2.16, "refractive_index_at_589_nm": 1.48, "refractive_index_at_589_nm_by_polarisation": {"along a": 1.47, "along b": 1.47, "along c": 1.49}, "birefringence_at_long_wavelengths": 0.014, "birefringence_at_589_nm": 0.015, "abbe_number": 82, "onset_of_direct_absorption_at_1_per_μm_eV": 4.4, "onset_above_band_gap_eV": 0.41, "onset_of_direct_absorption_at_10_per_μm_eV": 7.33, "direct_absorption_at_589_nm_per_μm": 0, "efficiency_of_an_ideal_solar_cell_0.5_μm_thick_by_direct_absorption_percent": 0.0}, "structure": {"cell": {"a": 4.004, "b": 6.176, "c": 8.128}, "sites": [["K", "2q", 0, 0, 0.2416], ["Sr", "1f", 0.5, 0.5, 0], ["Np", "1h", 0.5, 0.5, 0.5], ["F", "2m", 0, 0.2712, 0], ["F", "2n", 0, 0.299, 0.5], ["F", "4v", 0.5, 0.2864, 0.2821]], "relaxed_in": "r²SCAN", "starting_structure": "a calculated one from the Alexandria database"}, "ground_state": {"method": "r²SCAN", "program": "dft", "energy_above_hull_meV_per_atom": 32, "magnetic_order": "ferromagnetic", "kind_of_order_is_decided_in_this_method": false}, "notes_on_the_results": {"notes": ["Every transition is moved up by 2.39 eV, which makes the least direct gap 4.00 eV, as in HSE06. That is also its band gap, to within 0.02 eV.", "The transition across r²SCAN's least direct gap, at the zone-boundary point k = (0.5, 0.5, 0), is forbidden or nearly so: its Kane energy 2|p|²/m is under 0.01 eV. No transition at that point up to 3.0 eV higher has a mean Kane energy of 1 eV.", "Direct absorption that is under 1 per μm, but can still matter in a thick piece, begins at the least direct gap of 4.00 eV.", "Some polarisation reaches 1 per μm at 4.37 eV, and each has done so by 6.99 eV. But they don't all reach it at once until 7.19 eV. By axis, it is first reached at 4.37 eV along a, 6.99 eV along b and 6.20 eV along c.", "Up to 11 eV, the mean ε₂, smoothed by 0.1 eV, has peaks of 0.41 at 7.5 eV, 1.0 at 9.0 eV and 0.90 at 10.9 eV.", "The shift exceeds the gap that it corrects, so the strength of the absorption near the edge is uncertain. Where that absorption is strong, the index is uncertain too, even at long wavelengths. In a magnet one shift for all transitions is crude, and those within an ion's own shell, which colour many such crystals, are missing. With Np, spin–orbit coupling could lower the edge by anything from almost nothing to about 1.2 eV, and no value from this spectrum is corrected for that. If p, d or f levels of Np form a band edge, spin–orbit coupling mixes them, which can brighten a weak or forbidden transition, though not one that parity forbids, and can shrink the spread between polarisations. r²SCAN misplaces the f levels of Np, so the transitions from or to them are unreliable.", "The remaining notes are on the crystal's structure and ground state.", "The magnetic order is undecided, since the lowest states are too close to rank with confidence."]}, "run_times": {"this_property": ["HSE06 single point, 2 runs (12 atoms, 32 k-points, spin-polarised): 81 to 86 s each on 16 vCPUs (Intel Xeon).", "PBEsol+U single point, 2 runs (12 atoms, 18 k-points, spin-polarised): 14 to 16 s each on 4 vCPUs (Intel Xeon).", "PBEsol+U search for the lowest filling of the orbitals (12 atoms, 18 k-points, spin-polarised, light settings): 54 s on 4 vCPUs (Intel Xeon).", "r²SCAN single point with independent-particle optics, 2 runs (12 atoms, 224 k-points, spin-polarised): 45 s (1 k-point for the optics, 36 empty bands) and 4.3 min (59 empty bands, k·p interpolation between the k-points) on 16 vCPUs (Intel Xeon).", "Together these used 2.2 vCPU-hours."]}}